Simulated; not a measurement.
{"formula": "Ni2Si", "space_group": "Pnma", "property": "lattice thermal conductivity", "of": {"temperature_K": 600}, "method": {"name": "the phonons' Boltzmann equation with three-phonon, four-phonon and isotope scattering but none by electrons, and wave-like tunnelling between branches, on forces from r²SCAN", "program": "The DFT code, phono3py 4.13 and FourPhonon 1.3, with our own scripts for the force constants", "known_error": "In our test on six metals, against the lattice's part in published calculations that have the electrons' scattering, three came within 15% and three were about 2 to 4 times too high, and four carbides and nitrides that we checked for their high values were 4 to 9 times too high."}, "notes": ["The conductivity is a mean over directions, for the perfect lattice as it is at 0 K, whether or not that survives to this temperature.", "The force constants were fitted to the forces in 118 randomly displaced supercells, without the long-range forces of Born charges, which need a gap.", "In r²SCAN the crystal has no gap, or one of under 0.1 eV. Heat that electrons carry, which is most of a good metal's, is left out, and so is their scattering of phonons. In our test, InAs, InSb and black phosphorus, whose calculated gaps are under 0.1 eV, came within 13% of their measured conductivities. Cu, TiC and θ-TaN came within 15% of the lattice's part in published calculations that have that scattering, but W was 4 times as high. Al was about 2 to 3.5 times as high as published even without it.", "The strongest bonds set the cubic forces' share, which says little of a loosely held atom.", "The carriers' medians are weighted by the heat that each mode carries, and that of the free path needn't be the product of the other two. These medians follow whichever modes still carry the heat, so more scattering can raise them.", "Branches are counted from the lowest at each wavevector.", "The phonons' mesh has 693 wavevectors, and a listed mode's share of the heat is that of all its equivalent wavevectors together. The modes nearest Γ also stand for the longer waves that the mesh misses, so their shares, and those of the lowest frequencies, depend on the mesh.", "Tunnelling between branches is in the conductivity, and is left out of the shares of the heat and of the medians. Tunnelling isn't calculated again for any figure in grains, with one isotope or without four-phonon scattering.", "The grains' walls are taken to scatter every phonon.", "The heat capacity and the diffusivity too are the vibrations' alone.", "The supercells' electrons are smeared by 0.2 eV, which weakens any anomaly that comes from the Fermi surface.", "Wavevectors q are in the reciprocal axes of the conventional cell."], "caution": "Some of these results are doubtful; see the notes after them.", "values": {"conductivity_W_per_m_K": 2.3, "conductivity_by_axis_W_per_m_K": {"a": 1.9, "b": 2.8, "c": 2.3}, "isotopically_pure_conductivity_W_per_m_K": 2.4, "conductivity_in_100_nm_grains_W_per_m_K": 2.1, "lattice_thermal_diffusivity_mm2_per_s": 0.62, "isochoric_heat_capacity_MJ_per_m3_K": 3.76, "heat_carriers": {"median_free_path_nm": 4.8, "median_speed_km_per_s": 2.8, "median_lifetime_ps": 1.6, "percent_of_heat_capacity_that_carries_half_the_heat": 1.2}, "frequency_below_which_heat_is_carried_cm-1": {"50%": 83, "90%": 199}, "percent_of_heat_by_frequency_cm-1": {"0 to 50": 23, "50 to 75": 22, "75 to 100": 11, "100 to 125": 14, "125 to 150": 9, "150 to 175": 5, "175 to 200": 6, "200 to 225": 4, "225 to 250": 4, "over 250": 2}, "percent_of_heat_by_branch": {"1": 17, "2": 18, "3": 26, "4": 6, "5": 7, "6": 3, "7 to 36": 22}, "modes_that_carry_the_most_heat": [{"branch": 3, "at": "q = (0, 1/11, 0)", "equivalent_wavevectors": 2, "frequency_cm-1": 57, "speed_km_per_s": 6.8, "lifetime_ps": 9.4, "percent_of_heat": 4.4}, {"branch": 3, "at": "q = (0, 1/11, 1/7)", "equivalent_wavevectors": 4, "frequency_cm-1": 71, "speed_km_per_s": 6.3, "lifetime_ps": 5.5, "percent_of_heat": 3.5}, {"branch": 3, "at": "q = (0, 0, 1/7)", "equivalent_wavevectors": 2, "frequency_cm-1": 47, "speed_km_per_s": 6.7, "lifetime_ps": 9.4, "percent_of_heat": 3.3}, {"branch": 3, "at": "q = (1/9, 0, 1/7)", "equivalent_wavevectors": 4, "frequency_cm-1": 61, "speed_km_per_s": 5.8, "lifetime_ps": 5.2, "percent_of_heat": 2.7}, {"branch": 3, "at": "q = (1/9, 0, 0)", "equivalent_wavevectors": 2, "frequency_cm-1": 43, "speed_km_per_s": 5.4, "lifetime_ps": 9.0, "percent_of_heat": 2.4}, {"branch": 3, "at": "q = (1/9, 1/11, 1/7)", "equivalent_wavevectors": 8, "frequency_cm-1": 83, "speed_km_per_s": 5.8, "lifetime_ps": 2.5, "percent_of_heat": 2.4}, {"branch": 3, "at": "q = (1/9, 1/11, 0)", "equivalent_wavevectors": 4, "frequency_cm-1": 72, "speed_km_per_s": 6.2, "lifetime_ps": 2.4, "percent_of_heat": 1.5}, {"branch": 2, "at": "q = (1/9, 1/11, 1/7)", "equivalent_wavevectors": 8, "frequency_cm-1": 43, "speed_km_per_s": 3.3, "lifetime_ps": 4.4, "percent_of_heat": 1.4}], "heat_capacity_weighted_anharmonic_linewidth_percent_of_frequency": 5.2, "cubic_forces_at_classical_thermal_displacements_percent_of_harmonic": 26, "four_phonon_percent_of_heat_carrying_phonons_scattering": 15, "tunnelling_percent_of_conductivity": 20}, "structure": {"cell": {"a": 4.935, "b": 3.698, "c": 7.006}, "sites": [["Ni", "4c", 0.042, 0.25, 0.2058], ["Ni", "4c", 0.1707, 0.25, 0.56], ["Si", "4c", 0.2102, 0.25, 0.8857]], "relaxed_in": "r²SCAN", "starting_structure": "a measured one from the Crystallography Open Database"}, "ground_state": {"method": "r²SCAN", "program": "dft", "energy_above_hull_meV_per_atom": 0, "magnetic_order": "none"}, "notes_on_the_results": {"notes": ["The conductivity would be 15% higher without four-phonon scattering, and unchanged in the relaxation-time approximation.", "Our own correction for the longest sound waves, which phono3py's mesh samples poorly, gives 10% of the conductivity.", "At 600 K its phonons are strongly damped. Heat then also shifts their frequencies, which is left out, and can change the value by a third or more.", "A separate calculation of its harmonic spectrum, by frozen waves, found no imaginary mode at its own wavevectors."]}, "run_times": {"this_property": ["Drawing of randomly displaced supercells: 3 s on 4 vCPUs (Intel Xeon).", "r²SCAN single point, 122 runs: from 21 s (36 atoms, 36 k-points) to 2.7 min (60 atoms, 4×4×4 k-mesh) on 16 vCPUs, summing to 2.2 h.", "phono3py and FourPhonon, phonon Boltzmann transport with three-phonon scattering and randomly sampled four-phonon processes, after a fit of force constants to given forces (12 atoms, 693 three-phonon q-points): 2.1 min on 16 vCPUs (AMD EPYC).", "Together these used 36 vCPU-hours."]}}